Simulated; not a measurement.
{"property": "core-level binding energies and their shifts (XPS)", "surface": "bare Mo(110)", "species": "SiMe2(NMe2)2 (bis(dimethylamino)dimethylsilane), adsorbed whole. 2 of its N are each bonded to 1 Mo of the surface.", "structure_from": "r²SCAN+rVV10 in our DFT code relaxed it, after a search with a learned potential. It's the lowest structure found in which the adsorbate stays whole, but the search also met a lower product of a reaction. In that functional it lies at -1.81 eV from the clean slab and the free adsorbate.", "series": ["Core levels after adsorption of SiMe2(NMe2)2 on the close-packed faces of bare metals, changing the metal", "Core levels after adsorption of SiMe2(NMe2)2 on the metals, nitrides and oxides that meet in selective deposition, changing the surface"], "slab": "The slab was cut from the bulk crystal, with 4 atomic layers. The lowest 2 are held at the bulk's places. Here its cell has 64 Mo, Si, 6 C, 18 H and 2 N in all, on 1.12 nm², which makes 0.89 of the added species per nm².", "definition": "A binding energy is the energy that takes one electron out of that atom's core shell, with the other electrons relaxed and the nuclei held, as in the main line of an X-ray photoelectron spectrum (XPS). It counts from the Fermi level. For a shift from a gas, the clean face's work function is added. A shift is this line less the other, so that a positive one is a higher binding energy. Its initial-state part is the change in the depth of the shell's Kohn–Sham level without a hole, and its final-state part is the rest, which is negative where the hole is better screened. Satellites, multiplets and vibrations are left out.", "method": "Plane-wave PAW DFT in VASP 6.6.1, in r²SCAN, RPBE and PBEsol, all on that one structure, with a cutoff of 450 eV, real-space projectors, Gaussian smearing of 0.15 eV, a Γ-centred 3×3 mesh, and the Coulomb kernel cut off across the vacuum. The PAW files are Mo_sv, Si_GW, C, H and N_GW. Each energy is the difference of two self-consistent total energies, with and without the hole (ΔSCF). The hole is spherical and has no spin, and the rest of the core is frozen. The runs have no spin. The electron goes to the Fermi level. Our own classical correction, for a charge and its mirror image with the calculated dipole, takes out the repulsion of the hole's periodic images. Charges are Bader's, from critic2, and count the hole's own. They're only a rough guide to a shift, since a hole makes its atom's basin swell, and the border between two atoms of one element moves easily. So a species' gain of Bader electrons overstates what the hole draws from the slab, most of all where its atom is bonded to the surface. A bond here is a distance within about 0.4 Å of the sum of two covalent radii.", "scale": "The calculation gives only differences, so each functional is made to match one measured line of each element, which no shift depends on: Si 2p3/2 at 107.1 eV in SiH4 gas (our estimate from the 107.3 eV that Ozaki et al., 2016 give for Si 2p, which we take for the doublet's centre); N 1s at 405.52 eV in NH3 gas (as given by Jana and Herbert, 2023); C 1s at 290.84 eV in CH4 gas (as given by Wang and Chong, 2025); Mo 3d5/2 at 227.9 eV from the Fermi level in molybdenum (as given by the X-Ray Data Booklet).", "known_errors": "Our lab check was on faces of metals, clean and with atoms or small molecules. r²SCAN missed 19 measured shifts of the substrate's own top atoms by 0.07 eV on average, or 20% of their mean size (RPBE by 0.06 eV and PBEsol by 0.06 eV), and by 0.1 at most, and had the right sign in 15 of the 15 of 0.2 eV or more. It missed 34 binding energies by 0.20 eV on average, or 0.05% (RPBE by 0.26 eV and PBEsol by 0.27 eV), and by 0.7 at most. In a change of those from one species or surface to another it missed by 0.29 eV, or 23% of the changes' mean size. That met our own marks. It had no case like this one, with such a species on this sort of substrate, so these values' errors may be larger. On the molecules by which we chose the PAW files, r²SCAN's shifts differed on average from those of all-electron PySCF, whose whole core relaxes, by 0.18 eV for Si (7%; 6 molecules; 0.11 eV in the final-state part alone), 0.04 eV for N (1%; 8 molecules; 0.02 eV in the final-state part alone), 0.05 eV for C (1%; 10 molecules; 0.03 eV in the final-state part alone) and 0.17 eV for Mo (3%; 4 molecules; 0.04 eV in the final-state part alone). In tests on Al, Cu or Ru, a line moved by 0.02 eV on average and 0.07 at most with the holes twice as far apart, at the same coverage (6 holes, in PBEsol); by 0.01 eV on average and 0.02 at most with a finer k-mesh (6 holes, in PBEsol); by 0.04 eV on average and 0.14 at most with a cutoff of 600 eV and exact projectors (6 holes, in r²SCAN). At the top of a tall species the holes' distance moved one by 0.11 eV. No thicker slab of a metal was tested. No shift of a surface species from a free molecule was checked against measurements, and such a one also has the error of the face's vacuum level. The lines are for this coverage, and include the field of the species in the other cells. In three PBEsol tests outside metals, a quarter of the coverage moved a line by 0.14 to 0.37 eV, or 14 to 27% of the species' change to the vacuum level. A line also depends on its structure: bonds 0.02 Å shorter moved one molecule's Hf 4f by 0.22 eV.", "substrate": {"about": "Its own lines are of a hole in a supercell of 64 atoms of the bulk crystal, at the slab's calculated lattice. The scales' crystals have lattices of their own, so even a pure metal's line can differ a little from the one that sets its scale.", "binding_energy_eV": {"Mo 3d5/2": {"r²SCAN": 227.9, "RPBE": 227.9, "PBEsol": 227.9}}, "clean_face's_work_function_eV": {"r²SCAN": 4.63, "RPBE": 4.45, "PBEsol": 4.74}, "work_function_with_the_species_in_r²SCAN_eV": 2.88}, "lines": [{"line": "Si 2p3/2", "atom": "Si1", "which_is": "Si in SiMe2(NMe2)2, bonded to 2 N and 2 C", "atoms_like_it_with_itself": 1, "bond_lengths_ang": {"N": [1.8, 1.8], "C": [1.86, 1.88]}, "height_over_the_clean_face's_outermost_heavy_atom_ang": 3.2, "doubt": "With a hole in every cell the work function is under 2 eV, so the species probably draws too many electrons. In one such test, putting the holes twice as far apart cut those by 30%, and the line by 0.11 eV.", "binding_energy_eV": {"r²SCAN": 102.15, "RPBE": 102.05, "PBEsol": 101.98}, "shifts": [{"from": "free SiMe2(NMe2)2's Si bonded to 2 N and 2 C", "eV": {"r²SCAN": 0.85, "RPBE": 0.64, "PBEsol": 0.81}, "initial-state_part_in_r²SCAN_eV": 2.81, "final-state_part_in_r²SCAN_eV": -1.96}], "in_r²SCAN": {"bader_charge_without_and_with_the_hole_e": [2.88, 2.24], "species'_gain_of_bader_electrons_with_the_hole": 0.52, "correction_for_the_hole's_images_already_included_eV": -0.05}}, {"line": "N 1s", "atom": "N2", "which_is": "N in SiMe2(NMe2)2, bonded to 2 C and Si, and to Mo of the surface", "atoms_like_it_with_itself": 2, "bond_lengths_ang": {"C": [1.49, 1.49], "Si": [1.8], "surface Mo": [2.42]}, "height_over_the_clean_face's_outermost_heavy_atom_ang": 2.6, "binding_energy_eV": {"r²SCAN": 399.91, "RPBE": 399.87, "PBEsol": 399.96}, "shifts": [{"from": "free SiMe2(NMe2)2's N bonded to 2 C and Si", "eV": {"r²SCAN": 0.89, "RPBE": 0.71, "PBEsol": 0.88}, "initial-state_part_in_r²SCAN_eV": 3.26, "final-state_part_in_r²SCAN_eV": -2.37}], "in_r²SCAN": {"bader_charge_without_and_with_the_hole_e": [-1.49, -1.32], "species'_gain_of_bader_electrons_with_the_hole": 0.45, "range_of_the_like_atoms'_initial-state_shifts_from_this_one_eV": [0.0, 0.08], "correction_for_the_hole's_images_already_included_eV": -0.03}}, {"line": "C 1s", "atom": "C3", "which_is": "C in SiMe2(NMe2)2, bonded to 3 H and N", "atoms_like_it_with_itself": 4, "bond_lengths_ang": {"H": [1.09, 1.09, 1.1], "N": [1.49]}, "height_over_the_clean_face's_outermost_heavy_atom_ang": 3.0, "binding_energy_eV": {"r²SCAN": 286.08, "RPBE": 285.99, "PBEsol": 285.92}, "shifts": [{"from": "free SiMe2(NMe2)2's C bonded to 3 H and N", "eV": {"r²SCAN": -0.32, "RPBE": -0.53, "PBEsol": -0.35}, "initial-state_part_in_r²SCAN_eV": 2.14, "final-state_part_in_r²SCAN_eV": -2.46}], "in_r²SCAN": {"bader_charge_without_and_with_the_hole_e": [0.27, -0.84], "species'_gain_of_bader_electrons_with_the_hole": 0.48, "range_of_the_like_atoms'_initial-state_shifts_from_this_one_eV": [-0.11, 0.11], "correction_for_the_hole's_images_already_included_eV": -0.02}}, {"line": "C 1s", "atom": "C4", "which_is": "C in SiMe2(NMe2)2, bonded to 3 H and Si", "atoms_like_it_with_itself": 2, "bond_lengths_ang": {"H": [1.09, 1.1, 1.1], "Si": [1.86]}, "height_over_the_clean_face's_outermost_heavy_atom_ang": 3.2, "doubt": "With a hole in every cell the work function is under 2 eV, so the species probably draws too many electrons. In one such test, putting the holes twice as far apart cut those by 30%, and the line by 0.11 eV.", "binding_energy_eV": {"r²SCAN": 284.74, "RPBE": 284.7, "PBEsol": 284.67}, "shifts": [{"from": "free SiMe2(NMe2)2's C bonded to 3 H and Si", "eV": {"r²SCAN": -0.21, "RPBE": -0.41, "PBEsol": -0.22}, "initial-state_part_in_r²SCAN_eV": 2.11, "final-state_part_in_r²SCAN_eV": -2.32}], "in_r²SCAN": {"bader_charge_without_and_with_the_hole_e": [-0.78, -1.46], "species'_gain_of_bader_electrons_with_the_hole": 0.49, "correction_for_the_hole's_images_already_included_eV": -0.04}}, {"line": "Mo 3d5/2", "atom": "Mo5", "which_is": "surface Mo bonded to 10 Mo, and to N of the species", "atoms_like_it_with_itself": 2, "bond_lengths_ang": {"Mo": "2.71 to 3.19", "species N": [2.39]}, "height_over_the_clean_face's_outermost_heavy_atom_ang": 0.1, "binding_energy_eV": {"r²SCAN": 227.79, "RPBE": 227.77, "PBEsol": 227.78}, "shifts": [{"from": "the substrate's own line", "eV": {"r²SCAN": -0.11, "RPBE": -0.13, "PBEsol": -0.11}, "initial-state_part_in_r²SCAN_eV": 0.04, "final-state_part_in_r²SCAN_eV": -0.15}], "in_r²SCAN": {"bader_charge_without_and_with_the_hole_e": [0.15, -0.29], "range_of_the_like_atoms'_initial-state_shifts_from_this_one_eV": [0.0, 0.05], "correction_for_the_hole's_images_already_included_eV": 0.0}}], "agreement_of_the_functionals": {"shifts_whose_sign_they_agree_on": 5, "shifts_whose_sign_they_disagree_on": 0, "their_mean_span": "0.16 eV, or 34% of the shifts' mean size"}, "clean_face's_top_atoms'_binding_energies_in_r²SCAN_eV": ["Mo bonded to 10 Mo, 0.0 Å deep: 227.71", "Mo bonded to 14 Mo, 2.1 Å deep: 228.03"], "structure": {"about": "In Å, with z along the outward normal. The atoms with lines are numbered, and the rest of the species and the slab's nearest atoms follow.", "cell_ang": [[10.891, 0.0, 0.0], [-3.63, 10.268, 0.0], [0.0, 0.0, 23.0]], "atoms": ["Si1 0.00 0.00 0.00", "N2 -1.59 -0.53 -0.67", "C3 -2.61 0.45 -0.20", "C4 0.14 1.85 0.00", "Mo5 1.18 -0.55 -3.13", "H -0.47 2.23 0.83", "H 1.16 2.19 0.18", "H -0.24 2.38 -0.89", "C 0.03 -0.51 1.81", "H 0.93 -0.11 2.29", "H 0.01 -1.58 1.98", "H -0.82 -0.07 2.34", "C 2.67 -0.15 -0.29", "N 1.42 -0.80 -0.77", "C 1.54 -2.23 -0.39", "H 3.53 -0.68 -0.74", "H 2.71 0.89 -0.59", "H 2.77 -0.24 0.80", "H 2.42 -2.66 -0.92", "H 0.66 -2.79 -0.66", "H 1.74 -2.34 0.68", "C -2.02 -1.85 -0.13", "H -2.41 1.44 -0.61", "H -2.63 0.51 0.90", "H -3.59 0.13 -0.55", "H -1.34 -2.64 -0.42", "H -3.00 -2.09 -0.55", "H -2.11 -1.82 0.97", "Mo 2.11 -3.15 -3.25", "Mo -1.52 -0.57 -3.09", "Mo 0.30 2.02 -3.23", "Mo 3.94 -0.55 -3.27", "Mo -2.45 2.02 -3.27", "Mo 0.27 -1.83 -5.36", "Mo 2.10 0.73 -5.38", "Mo 6.63 -0.57 -3.27", "Mo -3.36 -3.13 -3.24", "Mo 3.02 2.03 -3.26", "Mo -0.65 -3.16 -3.28", "Mo -0.60 0.71 -5.36", "Mo 2.99 -1.83 -5.37", "Mo 3.01 -5.69 -3.25", "Mo -6.06 -3.13 -3.24"]}, "run_times": ["the ground state of a slab in VASP, in PBEsol and then RPBE and then r²SCAN (91 atoms): 1,832 s on 16 vCPUs (AMD EPYC).", "a core hole of a slab in VASP, in PBEsol and then RPBE and then r²SCAN, 5 runs (91 atoms): 2,097 to 3,348 s each on 16 vCPUs (AMD EPYC, Intel Xeon)."]}